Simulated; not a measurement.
{"formula": "Lu2Ti2O7", "space_group": "Fd-3m", "property": "elastic stiffness", "method": {"name": "r²SCAN, from the stresses under strains of about 1% with the atoms relaxed, at 0 K", "program": "dft", "known_error": "In our tests of r²SCAN on semiconductors and insulators without moments, the bulk modulus was typically 6% from the measured one (167 crystals), and the shear modulus 4%, mostly too high (57)."}, "notes": ["The constants are the independent ones, in Voigt's notation.", "The first three moduli are a polycrystal's, as Hill's means of Reuss's and Voigt's bounds, and they give the sound speeds and the Debye temperature. The hydrostatic bulk modulus is a single crystal's, in the limit of zero pressure. The minimum conductivity is Cahill's estimate of what vibrations alone would carry in the same solid fully disordered, at high temperature, and isn't the crystal's.", "An elastically stable crystal can still have unstable vibrations.", "The remaining notes are on the crystal's structure and ground state.", "A real form can lie above another if it is made at high pressure or temperature. DFT can also misrank two forms, as r²SCAN puts rutile above anatase, and hcp Co above bcc.", "In a wide-gap oxide of Ti, V, Nb, Ta, Mo or W, the gap in r²SCAN is typically 0 to 15% below the measured edge of absorption, by our tests."], "structure": {"origin_choice": 2, "cell": {"a": 9.999}, "sites": [["Lu", "16c", 0, 0, 0], ["Ti", "16d", 0.5, 0.5, 0.5], ["O", "8a", 0.125, 0.125, 0.125], ["O", "48f", 0.4179, 0.125, 0.125]], "relaxed_in": "r²SCAN", "starting_structure": "a calculated one from the Materials Project"}, "values": {"bulk_modulus_GPa": 211, "shear_modulus_GPa": 112, "young_modulus_GPa": 284, "poisson_ratio": 0.27, "elastically_stable": true, "elastic_constants_GPa": {"C11": 380, "C12": 126, "C44": 102}, "density_g_per_cm3": 7.41, "hydrostatic_bulk_modulus_GPa": 211, "bulk_modulus_bounds_GPa": [211, 211], "shear_modulus_bounds_GPa": [111, 112], "universal_anisotropy_index": 0.06, "bulk_over_shear_modulus": 1.89, "young_moduli_along_x_y_z_GPa": [318, 318, 318], "linear_compressibilities_along_x_y_z_per_TPa": [1.58, 1.58, 1.58], "longitudinal_sound_speed_km_per_s": 6.96, "transverse_sound_speed_km_per_s": 3.88, "mean_sound_speed_km_per_s": 4.32, "debye_temperature_K": 572, "minimum_lattice_thermal_conductivity_W_per_m_K": 1.6}, "measured": ["Measured: density 7290 kg/m³."], "ground_state": {"method": "r²SCAN", "program": "dft", "energy_above_hull_meV_per_atom": 19, "magnetic_order": "none"}, "notes_on_the_results": {"notes": ["The remaining notes are on the crystal's structure and ground state.", "The crystal lies 19 meV per atom above another structure of this formula, one built by analogy with a form of Tb₂Ti₂O₇, in space group P2_1."]}, "run_times": {"this_property": ["r²SCAN relaxation in a fixed cell for the elastic constants, 2 runs (22 atoms, 4×4×4 k-mesh, 5 steps): 49 to 51 s each on 16 vCPUs (AMD EPYC)."]}}